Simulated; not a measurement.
{"fragment": "Rh(C2H4)2Cp", "formula": "RhC9H13", "covered_by": "NH*, 6 in the cell, or 3.8 a nm²", "abbreviations": {"Cp": "cyclopentadienyl, C5H5"}, "face": "Rh(111)", "about": "Part of a network of reactions for the thermal atomic layer deposition of Rh on itself. The slab was cut from the crystal at rev-vdW-DF2's lattice (a = 3.811 Å), and is 6.6 Å thick, with its lowest 50% of atoms held. In rev-vdW-DF2's tests of this slab with Cl, CO and an adatom, a finer k-mesh than the energies' moved an energy of adsorption by up to 0.01 eV (0.6%), a wider cell (where the site was the same) by 0.04 eV (2.1%), and more held layers by 0.06 eV (3.0%), where the percentages are of those energies' mean size. The clean slab has no moment in rev-vdW-DF2, but r²SCAN+rVV10 has a magnetic state that is 3 meV an atom lower, which isn't used.", "method": "Plane-wave PAW DFT in our DFT code. rev-vdW-DF2 made the structures and vibrations, from starts that learned potentials proposed, and r²SCAN+rVV10, optB88-vdW and RPBE are single points on those structures. optB88-vdW is close kin to rev-vdW-DF2, so their agreement shows little. RPBE has no dispersion, so it binds large fragments too weakly, to the slab and to each other. A star marks what is adsorbed. Energies are electronic, with no zero-point energy unless they say so. PET-MAD ran with D3 dispersion. The slab is Rh100, with its lowest 50 atoms held, in a cell of 1.57 nm² by 27.5 Å, with a dipole correction. Its k-mesh is 2×2 shifted for structures and 3×3 for energies, which are extrapolated from a Gaussian smearing of 0.2 eV. Each energy had a search for lower electronic states. rev-vdW-DF2's also tested for a magnet, and the other methods have spin only where it found one. In a bond or a structure the slab's atoms are marked (s) and the layer's (l), and z is from the slab's highest atom under the layer alone. Atoms count as bonded within 1.22 times the sum of their covalent radii plus 0.1 Å, and hollows of different stacking aren't told apart. Wavenumbers are with the slab held still, so by the reduced mass the stretch of a bond to one of its atoms is too low, by up to about half where that atom is much the lighter. The layer is held still too, so the stretch of a heavy atom's bond to one of its light atoms can be several times too low. The layer's copies are spectators, and whatever the equation names is added to them. Every structure has that same count, which stay whole on the slab but are arranged anew, and its energy is taken against the layer alone, as its own search arranged it, which needn't be the lowest way. What is added can squeeze the spectators into the rest of a small cell, which can cost more than on a wide face at this coverage. Only a metal atom that is added, bare or in a complex, may bond to spectators, and not if one of its ligands is their like. Any other bond to one counts as another species, and so as another step. Whether such a layer would form, or last at a process's temperature, isn't tested here.", "the_layer_alone_in_rev-vdW-DF2": {"copies_by_their_bonds": {"N to 3 Rh": 6}}, "known_errors": ["Against 9 binding energies of H, O and small molecules on Ru, Rh and Ir, derived from measurements, the mean absolute error was 0.33 eV (29% of the mean size) in rev-vdW-DF2, 0.49 (43%) in r²SCAN+rVV10, 0.33 (29%) in optB88-vdW and 0.29 (25%) in RPBE. In rev-vdW-DF2, all of them were too strong. RPBE's error is mostly that of NH₃ and two alkanes, which it binds too weakly or not at all. In rev-vdW-DF2, 7 differences between them of over 0.2 eV (0.61 on average) were 25% off, and 100% had the right sign. So rev-vdW-DF2 missed our pass mark (0.2 eV and 25%, with differences under 50% off and 85% right in sign). Trends between faces are barely tested. No measured case had a halogen, a precursor or a large ligand, or was on Mo or a compound.", "In all 26 whole reactions that were checked against tabulated enthalpies (of metal halides, carbonyls and RuO₄), all four methods put the way from the gaseous precursor to the film too far uphill, by a mean 1.6 to 1.9 eV a molecule (47% to 57% of the mean size). Their spread doesn't show this error, and how it's shared among the steps is unknown.", "That check is of clean faces. Among spectators only two values were checked, water's binding among O on Ru and CO's barrier to burning among O on Rh (with 0.44 of a layer, against the measured 0.5), and the mean absolute error was 0.18 eV (20% of the mean size) in rev-vdW-DF2, 0.33 (37%) in r²SCAN+rVV10, 0.18 (21%) in optB88-vdW and 0.27 (30%) in RPBE. These are too few for a pass.", "A lower arrangement may exist. A fragment that is no step's reactant has seldom had such a start.", "Of 161 random states and tops on covered faces, a search twice as long from another seed found one lower by over 0.1 eV for 29 (18%), by 1.12 eV at most, and only a higher one for 25. It found one for 1 of the 2 that had none.", "In 14 random cases with no spin in the narrower cells, VASP's r²SCAN+rVV10 gave the saddles' heights over their two ends within 0.008 eV of this program's on average (1.0% of their mean size), and 0.04 eV at worst."], "search": "The learned potential PET-MAD relaxed 56 starts, and then 32 changes to the lowest. The starts brought the free molecule down onto the layer or into a hole in it, or took its poses from the clean face, so a lower form may lie behind a barrier. Another learned potential relaxed the lowest again. DFT relaxed 5 of the proposed structures.", "reaction": "Rh(C2H4)2Cp(g) → Rh(C2H4)2(Cp)*", "its_energy_eV": {"covered": {"rev-vdW-DF2": -0.9, "r²SCAN+rVV10": -1.21, "optB88-vdW": -0.93, "RPBE": 0.79, "range": "2.00 eV, 209% of their mean size (0.31 eV without RPBE)", "signs": "differ, but only by RPBE's"}, "clean": {"rev-vdW-DF2": -1.41, "r²SCAN+rVV10": -1.77, "optB88-vdW": -1.38, "RPBE": 0.27}}, "rise_from_the_clean_face_eV": {"rev-vdW-DF2": 0.51, "r²SCAN+rVV10": 0.57, "optB88-vdW": 0.45, "RPBE": 0.52, "range": "0.12 eV, 23% of their mean size (0.12 eV without RPBE)", "signs": "agree"}, "in_rev-vdW-DF2": {"bonded": "C to 1 Rh (×3)", "bonded_on_the_clean_face": "C to 1 Rh (×5)", "bonds_to_the_slab_Å": {"C14–Rh(s)": [2.31], "C18–Rh(s)": [2.17], "C20–Rh(s)": [2.18]}, "own_bonds_Å": {"Rh1–C2": 2.15, "Rh1–C5": 2.15, "C2–C5": 1.41, "Rh1–C8": 2.13, "Rh1–C11": 2.16, "C8–C11": 1.41, "Rh1–C14": 2.27, "Rh1–C16": 2.2, "C14–C16": 1.45, "Rh1–C18": 2.53, "C16–C18": 1.47, "Rh1–C20": 2.53, "C18–C20": 1.49, "Rh1–C22": 2.19, "C14–C22": 1.45, "C20–C22": 1.47}, "bader_charge_e": -0.05, "bader_charges_e": {"Rh1": 0.47, "C2": -0.09, "C5": -0.09, "C8": -0.08, "C11": -0.1, "C14": -0.14, "C16": -0.13, "C18": -0.11, "C20": -0.1, "C22": -0.13}, "work_function_eV": {"the_layer_alone": 4.21, "with_it": 3.83}, "wavenumbers_cm-1": "37 41 58 72 83 92 95 120 151 173 185 216 294 312 328 376 388 449 460 496 501 647 670 725 736 740 793 800 803 812 838 845 888 897 903 913 927 933 936 950 992 1003 1006 1183 1185 1207 1208 1212 1226 1266 1317 1322 1419 1423 1487 1495 3008 3011 3019 3020 3039 3050 3062 3066 3077 3079 3096 3102 3106", "to_the_nearest_spectators_Å": ["H19–N(l) 3.13", "H21–N(l) 3.15", "H21–N(l) 3.57"], "structure_Å": "Rh1 0.00 0.00 4.22; C2 0.25 -1.72 5.48; H3 -0.60 -1.83 6.16; H4 0.45 -2.60 4.85; C5 1.28 -0.80 5.75; H6 1.24 -0.20 6.67; H7 2.28 -0.95 5.34; C8 -1.33 0.90 5.62; H9 -1.40 0.31 6.54; H10 -2.29 1.08 5.13; C11 -0.25 1.78 5.42; H12 0.53 1.88 6.18; H13 -0.36 2.63 4.75; C14 -0.99 -0.57 2.26; H15 -1.92 -1.11 2.45; C16 0.34 -1.14 2.37; H17 0.57 -2.21 2.43; C18 1.33 -0.10 2.07; H19 2.35 -0.15 2.46; C20 0.59 1.20 2.07; H21 1.05 2.11 2.45; C22 -0.81 0.86 2.38; H23 -1.63 1.59 2.44; Rh(s) -1.06 -0.60 -0.04; Rh(s) 1.66 -0.55 -0.03; Rh(s) 0.35 1.73 -0.03; N(l) 4.37 -2.17 1.16; N(l) 0.30 4.88 1.16; N(l) 4.36 2.52 1.18"}, "run_times": ["a search for a fragment's layers with the learned potential PET-MAD (162 atoms): 2,649 s on 16 vCPUs (AMD EPYC).", "anneals by molecular dynamics, and relaxations with a learned potential, and not DFT (112 atoms): 134 s on one shared H100.", "relaxations with a learned potential, and not DFT, 2 runs (112 to 135 atoms): 1 to 4 s each on one shared H100.", "rev-vdW-DF2 relaxation of a slab in our DFT code, 9 runs (112 to 135 atoms): 78 to 3,797 s each on 16 vCPUs (AMD EPYC, Intel Xeon).", "rev-vdW-DF2 single point on a slab in our DFT code, with a search for lower electronic states, 5 runs (112 to 135 atoms): 47 to 4,086 s each on 16 vCPUs (AMD EPYC, Intel Xeon).", "a search for a fragment's poses with the learned potential PET-MAD (123 atoms): 1,338 s on 16 vCPUs (AMD EPYC).", "a search for a fragment's poses among spectators with the learned potential PET-MAD (135 atoms): 405 s on 16 vCPUs (AMD EPYC).", "r²SCAN+rVV10 single point on a slab in our DFT code, with a search for lower electronic states, 2 runs (112 to 135 atoms): 288 to 394 s each on 16 vCPUs (AMD EPYC).", "optB88-vdW single point on a slab in our DFT code, with a search for lower electronic states, 2 runs (112 to 135 atoms): 104 to 161 s each on 16 vCPUs (AMD EPYC).", "RPBE single point on a slab in our DFT code, with a search for lower electronic states, 2 runs (112 to 135 atoms): 91 to 173 s each on 16 vCPUs (AMD EPYC).", "rev-vdW-DF2 force constants of an adsorbate by finite differences in our DFT code, 4 runs (135 atoms): 1,534 to 3,877 s each on 16 vCPUs (AMD EPYC, Intel Xeon)."]}